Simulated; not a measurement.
{"formula": "BaGeSiS4", "space_group": "P2_1/m", "property": "point defect", "of": {"defect": "interstitial H"}, "method": {"name": "HSE06 supercell at one k-point, with the atoms held where r²SCAN+rVV10 left them after a search in PBEsol, and corrected for its size", "program": "VASP 6.6.1, with our DFT code for the band gap and the permittivities, and pydefect 0.10.1 for the correction", "known_error": "Hydrogen's levels were 0.09 eV from measured ones on average in eight semiconductors, though in wide gaps it came out deep where a shallow state is also seen."}, "notes": ["Charges from +1 to −3 were calculated, in a supercell of 56 atoms whose images lie 11.0 Å apart. There, at one k-point, VASP relaxed 17 defect structures with PBEsol, and then, with r²SCAN+rVV10, the best at each charge that the defect held. A relaxation stops, often at its first step in the second functional, once it is predicted to gain under 4 meV more in the first or 8 meV in the second, and that gain is counted. One that runs out of steps may have up to 50 meV left. The size correction (after Kumagai and Oba) uses a static permittivity of 7.6 to 13.4 by axis.", "Only a few of its possible places were calculated, so a lower one may have been missed. Only the nearest neighbours are listed, so longer bonds may be left out.", "The remaining notes are on the crystal's structure and ground state.", "The gap in r²SCAN+rVV10 is typically 20 to 30% too narrow, by our tests."], "caution": "Some of these results are doubtful; see the notes after them.", "values": {"host_band_gap_eV": 3.4, "stable_charges": [1, -1], "transition_levels": [{"charges": "+1/-1", "above_valence_band_eV": 1.91, "below_conduction_band_eV": 1.48}]}, "structure": {"cell": {"a": 7.4, "b": 6.544, "c": 7.726, "beta": 108.05}, "sites": [["Ba", "2e", 0.0119, 0.25, 0.2468], ["Ge", "2e", 0.4877, 0.25, 0.2361], ["Si", "2e", 0.3089, 0.25, 0.7722], ["S", "2e", 0.0718, 0.25, 0.8645], ["S", "2e", 0.585, 0.25, 0.9694], ["S", "4f", 0.2857, 0.5049, 0.5933]], "relaxed_in": "r²SCAN+rVV10", "starting_structure": "a calculated one from the Alexandria database"}, "ground_state": {"method": "r²SCAN+rVV10", "program": "our DFT code", "energy_above_hull_meV_per_atom": 30, "magnetic_order": "none"}, "notes_on_the_results": {"notes": ["VASP then ran HSE06 on four of the defect's structures and on the perfect cell, with the atoms held. Those are the states that were stable in r²SCAN or might become so, and the hybrid hasn't tested any other charge. The valence-band top is the perfect cell's highest level, moved by r²SCAN's step from its k-point to the true top, and the gap of 3.4 eV is HSE06's by our DFT code.", "As the Fermi level rises through the gap, the defect's charge goes from +1 to −1. (+1/−1) lies 1.91 eV above the valence-band top and 1.48 eV below the conduction-band bottom. It takes more than one electron at once (negative U), and there the charge 0 lies 0.78 eV higher.", "Counting from the valence-band top, the study from r²SCAN+rVV10's energies, in the same gap, has (+1/−1) at 1.83 eV.", "At a charge of +1, it has 1 S at 1.37 Å, and one Ge atom has moved 0.9 Å away from it. At a charge of −1, it has 1 Ge at 1.58 Å, and one Ge atom has moved 1.3 Å towards it.", "HSE06 often makes so wide a gap too narrow, by a few tenths of an eV or, in the widest, by over 2 eV, so levels may lie further from one edge or both than is given, and one just inside the true gap may be missed."]}, "run_times": {"this_property": ["Our DFT code, r²SCAN single point (14 atoms, 24 k-points): 8 s on 4 vCPUs (Intel Xeon).", "Our DFT code, r²SCAN single point (14 atoms, 120 k-points): 7 s on 16 vCPUs (Intel Xeon).", "Our DFT code, r²SCAN single point with band energies, 2 runs (14 atoms, 24 k-points): 7 s (bands at 40 k-points) and 20 s (bands at 85 k-points) on 16 vCPUs (Intel Xeon).", "Our DFT code, r²SCAN single point with band energies, 3 runs (14 atoms): from 15 s (24 k-points, bands at 20 k-points) to 22 s (24 k-points, bands at 36 k-points) on 4 vCPUs (Intel Xeon), summing to 54 s.", "Our DFT code, HSE06 single point with band energies (14 atoms, 24 k-points, bands at 4 k-points): 6.1 min on 16 vCPUs (Intel Xeon).", "Our DFT code, r²SCAN DFPT Γ-point phonons, permittivity and Born charges with their ground state (14 atoms, 40 k-points, 144-point k-mesh for the field's response in a reduced basis): 6.1 min on 16 vCPUs (Intel Xeon).", "pydefect, finite-size charge corrections, 26 runs: 2 to 3 s each on 4 vCPUs, summing to 57 s.", "Its runs, timed or not, include those on the perfect crystal, and the semilocal search for the defect's structures."]}}